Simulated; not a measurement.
{"formula": "CeRuSiH", "space_group": "P4/nmm", "property": "phonon-limited electrical resistivity", "method": {"name": "An attempt at harmonic phonons and their coupling to each spin's electrons by linear response in PBEsol, without spin–orbit coupling", "program": "dft", "known_error": "It leaves out magnons and disorder of the spins, and in our tests it gave 0.24 to 0.79 times the measured resistivities of seven magnets that are ordered at 300 K, and Fe's current a polarisation of 21%, against 77% measured in a film (arXiv:2412.20531), but no crystal in those tests has f electrons among its bands."}, "notes": ["It's in PBEsol since we don't run r²SCAN's linear response on magnets.", "The remaining notes are on the crystal's structure and ground state.", "r²SCAN leaves the 4f electron of trivalent Ce at the Fermi level, which can make an insulator a metal. A partly filled 4f shell has several states in r²SCAN, and a calculation can end in one that is up to 0.1 eV per atom above the lowest.", "r²SCAN can give a metal moments that are too large, or that the real one lacks, and can choose the wrong order."], "values": {"resistivity_300K_microohm_cm": null}, "structure": {"origin_choice": 2, "cell": {"a": 4.181, "c": 7.414}, "sites": [["Ce", "2c", 0.25, 0.25, 0.3302], ["Ru", "2a", 0.75, 0.25, 0], ["Si", "2c", 0.25, 0.25, 0.8498], ["H", "2b", 0.75, 0.25, 0.5]], "relaxed_in": "r²SCAN", "starting_structure": "a calculated one from the Materials Project"}, "measured": ["The measured Néel temperature of its Ce atoms is 7.5 K, the upper of two magnetic transitions, by magnetisation and specific heat (Chevalier et al., Physical Review B, 2008)."], "ground_state": {"method": "r²SCAN", "program": "dft", "energy_above_hull_meV_per_atom": 15, "magnetic_order": "antiferromagnetic"}, "notes_on_the_results": {"notes": ["No value is given. PBEsol loses its moments, so the response would be of another state than the ground state's. Either state may be the real one. PBEsol treats the f electrons of Ce as ordinary band electrons, which is wrong where they are nearly localised."]}, "run_times": {"this_property": ["PBEsol single point, 2 runs (16 atoms): 25 s (36 k-points, spin-polarised) and 39 s (360 k-points) on 4 vCPUs (Intel Xeon).", "PBEsol single point (16 atoms, 360 k-points, spin-polarised): 32 s on 16 vCPUs (Intel Xeon).", "PBEsol relaxation (16 atoms, 168 k-points, spin-polarised, 8 steps): 39 s on 16 vCPUs (Intel Xeon).", "Together these used 23 vCPU-minutes."]}}